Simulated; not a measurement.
{"formula": "KPb2Cl5", "space_group": "P2_1/c", "property": "a calculation that gave no result", "of": "the optical frequencies, with the atoms that move in each", "method": {"name": "lattice dynamics at Γ, starting from the crystal as relaxed in HSEsol", "program": "our DFT code", "in_general": "The harmonic frequencies at the zone centre of the primitive cell are calculated in the ground state's own method and magnetic order, for a metal or an insulator. They leave out the longitudinal shift, anharmonicity and the rest of the zone, so they can't show that a crystal is stable. Against 15 or more crystals' measurements, r²SCAN's and HSE06's highest frequency was typically 2 or 3% off, more if soft. Our DFT code gives the force constants, or VASP the forces on displaced atoms, from which our own scripts take them. The scripts impose the crystal's symmetry and the acoustic sum rule, and find the modes."}, "notes": ["Its times may leave out other runs that it had begun."], "structure": {"cell": {"a": 8.771, "b": 7.875, "c": 12.449, "beta": 89.98}, "sites": [["K", "4e", 0.0094, 0.0453, 0.3288], ["Pb", "4e", 0.246, 0.5671, 0.4942], ["Pb", "4e", 0.5083, 0.005, 0.3243], ["Cl", "4e", 0.0403, 0.1735, 0.0856], ["Cl", "4e", 0.267, 0.6912, 0.72], ["Cl", "4e", 0.2721, 0.1557, 0.8131], ["Cl", "4e", 0.2776, 0.542, 0.9982], ["Cl", "4e", 0.4573, 0.1646, 0.1005]], "relaxed_in": "HSEsol", "starting_structure": "a measured one from the Crystallography Open Database"}, "notes_on_the_results": {"notes": ["It was stopped before it finished."]}, "run_times": {"this_calculation": ["Our DFT code, HSEsol DFPT Γ-point phonons with their ground state, unfinished (32 atoms, 8 k-points): 6.9 h on 16 vCPUs (AMD EPYC)."]}}